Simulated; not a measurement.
{"formula": "Ca2Pt6BP", "space_group": "Pmmn", "property": "plasma frequency and Fermi velocity", "method": {"name": "r²SCAN", "program": "The DFT code and BoltzTraP2 26.3.1", "known_error": "In our tests on 28 metals, its plasma frequencies missed the measured ones by 13% in the median and were mostly too high, most of all in the magnets Fe and FeSn, at 1.7 and 2.6 times the measured."}, "notes": ["BoltzTraP2 interpolated the bands from 714 irreducible k-points. The sums over the Fermi surface are at 300 K, without spin–orbit coupling. The plasma frequency is Drude's, unscreened. All electrons are taken to have one mean free path λ, which isn't calculated. Correlations that make electrons heavier are left out."], "structure": {"origin_choice": 2, "cell": {"a": 5.701, "b": 8.425, "c": 7.117}, "sites": [["Ca", "4e", 0.25, 0.0348, 0.2206], ["Pt", "4e", 0.25, 0.5042, 0.6573], ["Pt", "4f", 0.5093, 0.25, 0.9334], ["Pt", "4f", 0.5114, 0.25, 0.5174], ["B", "2a", 0.25, 0.25, 0.7223], ["P", "2b", 0.25, 0.75, 0.8009]], "relaxed_in": "r²SCAN", "starting_structure": "a calculated one from the Alexandria database"}, "values": {"plasma_frequency_eV": 2.8, "rms_fermi_velocity_1e5_m_per_s": 3.91, "resistivity_times_mean_free_path_1e-16_ohm_m2": 27.3, "lowest_plasma_frequency_eV": 2.54, "highest_plasma_frequency_eV": 2.99, "resistivity_times_mean_free_path_along_best_axis_1e-16_ohm_m2": 21.8, "resistivity_times_mean_free_path_along_worst_axis_1e-16_ohm_m2": 34.8}, "ground_state": {"method": "r²SCAN", "program": "dft", "energy_above_hull_meV_per_atom": 52, "magnetic_order": "none"}, "notes_on_the_results": {"notes": ["The plasma frequency is 2.99 eV along b, 2.86 along a and 2.54 along c, with a root mean square of 2.80. On their own k-mesh, these sums have 0.34 states per eV and atom at the Fermi level.", "The resistivity times λ is 21.8 × 10⁻¹⁶ Ω m² along b, 28.5 along a and 34.8 along c, with a harmonic mean of 27.3."]}, "run_times": {"this_property": ["r²SCAN single point with band energies, 8 runs (20 atoms, 120 k-points): from 24 s (bands at 54 k-points) to 80 s (bands at 320 k-points) on 16 vCPUs (Intel Xeon), summing to 6.7 min.", "BoltzTraP2, band interpolation and Boltzmann transport, 4 runs (20 atoms, 8 bands): from 2 s (54 irreducible k-points) to 4 s (714 irreducible k-points) on 4 vCPUs (AMD EPYC), summing to 12 s.", "Together these used 1.8 vCPU-hours."]}}